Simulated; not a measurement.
{"formula": "Ba2Pt5Ag5", "space_group": "Pmmm", "property": "relaxed structure and formation energy", "method": {"name": "r²SCAN", "program": "our DFT code", "known_error": "On alloys and other crystals with few anions or none in our tests, it missed measured formation enthalpies by 0.05 eV per atom and volumes by 1.5% on average. Its competing phases and elements may have used any of our builds. Put on one zero, their energies agreed within 0.13 meV per atom in nine of ten, but about one magnetic run in fifty ended in another state."}, "notes": ["A learned potential took the relaxation's first steps, and DFT finished it. No distortion of lower symmetry was looked for, except any that an order of spins or orbitals brings, so the crystal may be unstable against one.", "The values with spin–orbit coupling rest on a further run, with no atom moved. All the others leave it out. In our tests on six compounds, our DFT code and VASP differed by 0.01 eV per atom on average in the coupling's effect on the formation energy.", "The hull is built from a list of measured and predicted phases of these elements, in the same method. Most of those were relaxed by a learned potential and then loosely by DFT, which in a few left the potential's cell as it was.", "In our tests the cohesive energies of 22 transition metals missed by 0.4 eV per atom on average, and a compound carries its elements' errors in proportion.", "The states at the Fermi level are averaged over about 0.1 eV.", "A label such as Ba1 counts that element's sites, in the structure's order.", "The formation energy is relative to bcc Ba, fcc Pt and fcc Ag.", "Our list of phases has no other structure of this formula, so none was compared."], "structure": {"cell": {"a": 4.495, "b": 5.619, "c": 9.754}, "sites": [["Ba", "1a", 0, 0, 0], ["Ba", "1g", 0, 0.5, 0.5], ["Pt", "1d", 0.5, 0, 0.5], ["Pt", "4v", 0.5, 0.251, 0.2548], ["Ag", "1f", 0.5, 0.5, 0], ["Ag", "2q", 0, 0, 0.3329], ["Ag", "2r", 0, 0.5, 0.1725]], "relaxed_in": "r²SCAN", "before_relaxation": {"source": "a calculated one from the Alexandria database", "space_group": "Pmmm", "cell": {"a": 4.544, "b": 5.683, "c": 9.846}, "sites": [["Ba", "1a", 0, 0, 0], ["Ba", "1g", 0, 0.5, 0.5], ["Pt", "1d", 0.5, 0, 0.5], ["Pt", "4v", 0.5, 0.2524, 0.2562], ["Ag", "1f", 0.5, 0.5, 0], ["Ag", "2q", 0, 0, 0.3325], ["Ag", "2r", 0, 0.5, 0.1733]]}}, "values": {"formation_energy_eV_per_atom": -0.426, "energy_above_hull_meV_per_atom": 28, "cohesive_energy_eV_per_atom": 4.33, "band_gap_eV": 0.0, "states_at_fermi_level_per_eV_per_atom": 0.3, "unenhanced_sommerfeld_coefficient_mJ_per_K2_per_mol_of_atoms": 0.7, "density_g_per_cm3": 12.06, "volume_Å3_per_atom": 20.53, "magnetic_order": "none", "formation_energy_with_spin_orbit_eV_per_atom": -0.401, "band_gap_with_spin_orbit_eV": 0.0, "states_at_fermi_level_with_spin_orbit_per_eV_per_atom": 0.32, "dimensions_of_bonding": 3, "is_polar": false, "nearest_neighbours_Å": {"Pt–Ag": 2.76, "Ag–Ag": 2.81, "Ba–Ag": 3.19}, "neighbours": {"Ba1": "10 Ag (2 at 3.25, 4 at 3.27 and 4 at 3.60 Å) and 8 Pt at 3.64 Å", "Ba2": "6 Ag (2 at 3.19 and 4 at 3.25 Å) and 12 Pt (8 at 3.57 and 4 at 3.60 Å)", "Pt1": "4 Ag at 2.78 Å, 4 Pt at 2.78 Å and 4 Ba at 3.60 Å [icosahedron]", "Pt2": "5 Ag (2 at 2.76, 2 at 2.77 and 1 at 2.85 Å), 3 Pt (1 at 2.78, 1 at 2.80 and 1 at 2.82 Å) and 4 Ba (2 at 3.57 and 2 at 3.64 Å) [icosahedron]", "Ag1": "4 Ag at 2.81 Å, 4 Pt at 2.85 Å and 4 Ba at 3.60 Å [icosahedron]", "Ag2": "6 Pt (4 at 2.76 and 2 at 2.78 Å), 3 Ag (2 at 3.22 and 1 at 3.26 Å) and 3 Ba at 3.25 Å", "Ag3": "4 Pt at 2.77 Å, 5 Ag (2 at 2.81, 2 at 3.22 and 1 at 3.36 Å) and 3 Ba (1 at 3.19 and 2 at 3.27 Å)"}, "lowest_mixture_of_other_formulas": [{"formula": "BaPt2", "space_group": "Fd-3m", "share_of_atoms": 0.417, "formation_energy_eV_per_atom": -0.863, "structure_is_from": "the Materials Project"}, {"formula": "Ag", "share_of_atoms": 0.417}, {"formula": "BaPt5", "space_group": "P6/mmm", "share_of_atoms": 0.167, "formation_energy_eV_per_atom": -0.566, "structure_is_from": "the Materials Project"}], "energy_above_that_mixture_meV_per_atom": 28}, "notes_on_the_results": {"notes": ["No lower state came from starting with parallel spins."]}, "run_times": {"relaxation_and_ground_state": ["The learned potential PET-MAD, first guess at the structure, which DFT may not use (12 atoms): 9 s on 4 vCPUs (Intel Xeon).", "Our DFT code, r²SCAN single point, 4 runs (12 atoms): from 16 s (140 k-points, light settings) to 34 s (140 k-points, spin-polarised, light settings) on 4 vCPUs (Intel Xeon), summing to 1.7 min.", "Our DFT code, r²SCAN single point (12 atoms, 360 k-points): 12 s on 16 vCPUs (AMD EPYC).", "Our DFT code, r²SCAN relaxation (12 atoms, 150 k-points, 4 steps): 8 s on 16 vCPUs (Intel Xeon).", "Our DFT code, r²SCAN single point with band energies (12 atoms, 180 k-points, bands at 192 k-points): 24 s on 16 vCPUs (Intel Xeon).", "Our DFT code, r²SCAN single point with density of states (12 atoms, 105 k-points, 840-point k-mesh for the density of states): 11 s on 16 vCPUs (AMD EPYC).", "Our DFT code, r²SCAN+SOC single point with density of states (12 atoms, 105 k-points, 840-point k-mesh for the density of states): 55 s on 16 vCPUs (AMD EPYC).", "Together these used 37 vCPU-minutes."]}}